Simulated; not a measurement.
{"formula": "BaSn2P2", "space_group": "R-3m", "property": "plasma frequency and Fermi velocity", "method": {"name": "r²SCAN+rVV10", "program": "The DFT code and BoltzTraP2 26.3.1", "known_error": "In our tests on 28 metals, its plasma frequencies missed the measured ones by 13% in the median and were mostly too high, most of all in the magnets Fe and FeSn, at 1.7 and 2.6 times the measured."}, "caution": "Some of these results are doubtful; see the notes after them.", "values": {"plasma_frequency_eV": null, "rms_fermi_velocity_1e5_m_per_s": null, "resistivity_times_mean_free_path_1e-16_ohm_m2": null}, "structure": {"cell": {"a": 4.172, "c": 27.227}, "sites": [["Ba", "3a", 0, 0, 0], ["Sn", "6c", 0, 0, 0.209], ["P", "6c", 0, 0, 0.4107]], "relaxed_in": "r²SCAN+rVV10", "starting_structure": "a calculated one from the Alexandria database"}, "ground_state": {"method": "r²SCAN+rVV10", "program": "dft", "energy_above_hull_meV_per_atom": 6, "magnetic_order": "none"}, "notes_on_the_results": {"notes": ["BoltzTraP2 interpolated the bands from 512 irreducible k-points. The sums over the Fermi surface are at 300 K, without spin–orbit coupling. The plasma frequency is Drude's, unscreened. All electrons are taken to have one mean free path λ, which isn't calculated. Correlations that make electrons heavier are left out. The figures below failed a check, so they are only a guide, and aren't given as values.", "The plasma frequency is 0.19 eV in the ab plane and 0.14 along c, with a root mean square of 0.18. The root-mean-square velocity is 2.15 × 10⁵ m/s. On their own k-mesh, these sums have 0.007 states per eV and atom at the Fermi level.", "The resistivity times λ is 3100 × 10⁻¹⁶ Ω m² in the ab plane and 5100 along c, with a harmonic mean of 3600. A product of over 999 isn't given as a value, since it is only rough, and the k-mesh's noise can make it far too low.", "With under 0.02 states per eV and atom at the Fermi level the sums are unsure, since the k-meshes may miss or misjudge such small pockets of carriers. The valence and conduction bands overlap by next to nothing, if at all, so the number of carriers depends strongly on the temperature.", "A plasma frequency under 0.2 eV may be mostly the k-mesh's noise.", "The remaining notes are on the crystal's structure and ground state.", "An estimate puts this formula's other structure higher. It rests on a stored DFT result in the DFT code's r²SCAN, shifted by a fit to the scale of the DFT code's r²SCAN+rVV10. Only the shift depends on a structure that a learned potential relaxed.", "The ground state's bands, in r²SCAN+rVV10, touch or overlap only slightly, and that functional can close a real gap."]}, "run_times": {"this_property": ["r²SCAN+rVV10 single point with band energies (5 atoms, 392 k-points, bands at 72 k-points): 12 s on 4 vCPUs (AMD EPYC).", "r²SCAN+rVV10 single point with band energies, 4 runs (5 atoms, 392 k-points): from 7 s (bands at 320 k-points) to 15 s (bands at 512 k-points) on 16 vCPUs (AMD EPYC), summing to 40 s.", "BoltzTraP2, band interpolation and Boltzmann transport, 3 runs (5 atoms, 2 bands): from 3 s (72 irreducible k-points) to 4 s (512 irreducible k-points) on 4 vCPUs (AMD EPYC), summing to 10 s.", "Together these used 12 vCPU-minutes."]}}